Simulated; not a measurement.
{"formula": "CsWOBr4", "space_group": "C2", "property": "effective masses", "method": {"name": "r²SCAN+U+rVV10 without spin–orbit coupling or phonons, as the bare bands' conductivity masses, averaged over each edge's carriers at 300 K", "program": "The DFT code and BoltzTraP2 26.3.1"}, "notes": ["A carrier's mass is the harmonic mean over directions.", "The distance to the next band is the least at one k-point, among the states within 0.1 eV of the edge.", "Spin–orbit coupling on its heavy atoms can change the masses markedly.", "The moments are held in their order, which a real crystal may have lost at 300 K. Another order, even of nearly the same energy, can halve or double a heavy mass.", "Values are capped at 50 mₑ. A heavier mass is only rough, and the interpolation's noise can make it far too light.", "These masses can depend strongly on the U, and with the same U two codes differed by a quarter in one of our tests. Real carriers in such a crystal may hop as small polarons, which are left out.", "The remaining notes are on the crystal's structure and ground state.", "The magnetic orders were compared without spin–orbit coupling, which is strong on W, and can change which is lowest.", "r²SCAN+U+rVV10 can choose the wrong magnetic order, or give one to a crystal that really has none.", "A U can give moments to a compound with one d electron that really has none, as it does the metal SrVO₃, and VO₂, whose ions really pair."], "caution": "Some of these results are doubtful; see the notes after them.", "values": {"electron_mass_mₑ": 3.2, "electron_masses_by_direction_mₑ": {"along b": 1.1, "at 17° from [101]": "over 50", "at 9° from [10−1]": "over 50"}, "electron_density_of_states_mass_mₑ": 6.3, "effective_density_of_conduction_states_at_300_K_per_cm3": 4e+20, "distance_to_the_next_conduction_band_of_its_spin_eV": 0.06, "hole_mass_mₑ": 3.2, "hole_masses_by_direction_mₑ": {"along a": 1.2, "along b": 11, "normal to the ab plane": 41}, "hole_density_of_states_mass_mₑ": 4.7, "effective_density_of_valence_states_at_300_K_per_cm3": 2.5e+20, "distance_to_the_next_valence_band_of_its_spin_eV": 0.49}, "structure": {"cell": {"a": 13.082, "b": 3.942, "c": 8.457, "beta": 110.6}, "sites": [["Cs", "2a", 0, 0, 0], ["W", "2b", 0, 0.5757, 0.5], ["O", "2b", 0, 0.0185, 0.5], ["Br", "4c", 0.1386, 0.496, 0.3592], ["Br", "4c", 0.1522, 0.5035, 0.7858]], "relaxed_in": "r²SCAN+U+rVV10 (U = 3 eV on W)", "starting_structure": "a calculated one, made by putting other elements into a structure from the Materials Project or the Crystallography Open Database and relaxing it with the learned potential PET-OMat"}, "ground_state": {"method": "r²SCAN+U+rVV10", "program": "dft", "energy_above_hull_meV_per_atom": 34, "magnetic_order": "antiferromagnetic", "kind_of_order_is_decided_in_this_method": false}, "notes_on_the_results": {"notes": ["Electrons: 1.09 mₑ along b, 66 at 17° from [101] and 240 at 9° from [10−1], with a harmonic mean of 3.19. Their density-of-states mass, with all bands and valleys, is 6.30 mₑ. At the edge's own wavevector, the next band of its spin lies 0.18 eV higher. Among the states within 0.1 eV of the edge, that vertical distance falls to about 0.06 eV.", "The magnetic cell is twice as large as the crystal's primitive cell. That folds the bands, so the next band can be the same one, brought from another wavevector.", "The remaining notes are on the crystal's structure and ground state.", "The crystal's strongest bonds, judged by their lengths, formed layers before its relaxation, and now form a three-dimensional network.", "The magnetic order is undecided, since the lowest states are too close to rank with confidence.", "The gap depends on the order: in r²SCAN+U+rVV10 and on the same k-points, another state, with a net moment of 1.0 μB per formula unit, has a gap that is 0.16 eV narrower.", "The gap in r²SCAN+U+rVV10 may be too narrow, but a U on Mo or W can also open a gap in a crystal that is really a metal."], "on_the_method": {"known_error": "We have no test on magnets or on bands as narrow as its electrons' and holes', whose masses depend strongly on the functional and the U, and whose real carriers often hop as small polarons."}}, "run_times": {"this_property": ["r²SCAN+U+rVV10 single point with band energies, 6 runs (14 atoms, 120 k-points, spin-polarised): from 9 s (bands at 1 k-point) to 1.9 min (bands at 320 k-points) on 16 vCPUs, summing to 5.5 min.", "BoltzTraP2, band interpolation and Boltzmann transport (14 atoms, 6 bands, 481 irreducible k-points): 4 s on 4 vCPUs (AMD EPYC).", "Together these used 89 vCPU-minutes."]}}